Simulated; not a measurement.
{"material": "amorphous Tb₂Zr₂O₇ on GaN", "family": "amorphous insulators on GaN and silicon carbide", "design": {"channel": "GaN", "host": "Zr", "guest": "Tb", "share": 0.5, "nitrogen": 0}, "what": "one cell of amorphous Tb₂Zr₂O₇", "formula": "Tb18Zr18O63", "method": "Quenched from the melt with the learned potential PET-MAD, which also gave the vibrations, and relaxed with its cell in r²SCAN (our DFT code). The gap with vibrations is from one snapshot, so its difference from the gap at rest is noisy. A gap is at Γ. It passes over one filled level for every 20 anions, and up to as many empty ones that are spread over fewer than ten atoms. The optical permittivity is from r²SCAN in VASP.", "check_against_measurements": {"summary": "Barriers for holes were compared with 18 photoemission values from three groups, mostly of simple oxides on GaN. A change of insulator within one group's values was 0.63 eV off, against 1.03 eV for predicting no change, but among the metal oxides alone it was hardly better than predicting no change. Barriers for electrons failed the same check (1.6 eV off, no better than no change), and oxynitrides, the interface's own dipole and the other properties are unchecked.", "properties": {"barrier for holes": {"bar": "missed, with an error in a change of 0.63 eV, where 0.5 was allowed and predicting no change gives 1.03", "least_change_taken_as_resolved": "0.65 eV"}}, "failed": {"barrier for electrons": "an error in a change of 1.63 eV, against a bar of 0.50 and 1.60 for predicting no change"}}, "known_limit": "Against 12 measured cases on GaN and SiC, ten of this method's conduction edges were within about 0.8 eV, as often high as low. MgO's was about 3 eV too low, and that of an oxide of Al and Ti 1.5 eV too high. So a change in the barrier for electrons between insulators was no better than predicting none. Where our DFT code holds a lanthanide's 4f shell in the core, it uses pslibrary's PAW files with an added f projector. That projector was set by agreement with VASP, so a repeat in VASP isn't wholly independent.", "caveats": ["The learned potential treated Tb as Y. DFT has Tb with its 4f shell in the core, so the edges leave out any 4f levels.", "By our own rule, a cell is partly crystallised if its cations' strongest Bragg peak is over half a perfect crystal's. Glassy ones have 0.15 to 0.4 of it, and some lie between.", "The hybrid's gaps of these glasses can miss those of real films by about 2 eV either way. Silica's is 9.9 eV against a measured 8.9 (Afanas'ev and Stesmans, 2000), and MgO's barriers on GaN are 2.3 eV for holes and 0.1 for electrons, against a measured 1.2 and 2.8 (Supardan and colleagues, 2019)."], "quench_ps": 13.8, "partly_crystallised": false, "density_g_cm3": 6.549, "optical_permittivity_zz": 4.115, "gap_ev": {"r2scan": 4.229, "hse06": 5.273, "dielectric_dependent_pbe0": 5.974, "dielectric_dependent_pbe0_with_vibrations": 5.773}, "cations": {"Tb": {"anions_around": 6.667, "median_bond_angstrom": 2.327}, "Zr": {"anions_around": 6.111, "median_bond_angstrom": 2.111}}, "largest_force_left_ev_angstrom": 0.041, "structure_from_learned_potential": {"lattice_angstrom": [[11.165, 0.0, 0.0], [0.0, 11.165, 0.0], [0.0, 0.0, 11.165]], "sites_fractional": [["O", 0.1948, 0.4569, 0.9731], ["Zr", 0.9943, 0.9859, 0.4499], ["O", 0.0537, 0.1575, 0.4503], ["O", 0.7394, 0.5183, 0.4172], ["Zr", 0.3243, 0.0156, 0.3904], ["Zr", 0.084, 0.1019, 0.2032], ["O", 0.0225, 0.2587, 0.8945], ["Zr", 0.1556, 0.7654, 0.3479], ["O", 0.7731, 0.2267, 0.4007], ["O", 0.9279, 0.6097, 0.5747], ["Tb", 0.3996, 0.1341, 0.1213], ["O", 0.6047, 0.0604, 0.5341], ["O", 0.2881, 0.4667, 0.2244], ["O", 0.2604, 0.3659, 0.5158], ["O", 0.1848, 0.0847, 0.7898], ["Tb", 0.0367, 0.0554, 0.924], ["Tb", 0.7359, 0.551, 0.6379], ["Tb", 0.5543, 0.3204, 0.9365], ["O", 0.593, 0.8121, 0.9641], ["Tb", 0.2495, 0.9283, 0.6829], ["O", 0.9103, 0.7402, 0.7987], ["O", 0.5996, 0.5032, 0.0101], ["Zr", 0.6392, 0.3558, 0.346], ["Tb", 0.1206, 0.5432, 0.1414], ["O", 0.5263, 0.3227, 0.4952], ["O", 0.4725, 0.0174, 0.2938], ["O", 0.0867, 0.5528, 0.7727], ["O", 0.3751, 0.9425, 0.0842], ["O", 0.7701, 0.3826, 0.2051], ["Zr", 0.5292, 0.6362, 0.9192], ["Zr", 0.957, 0.5974, 0.8945], ["O", 0.2442, 0.7123, 0.1983], ["Tb", 0.7089, 0.0362, 0.3482], ["O", 0.177, 0.1484, 0.0527], ["O", 0.6139, 0.8547, 0.3857], ["O", 0.9272, 0.0076, 0.2792], ["O", 0.7276, 0.7269, 0.5328], ["O", 0.7652, 0.2906, 0.9677], ["O", 0.5614, 0.1364, 0.0101], ["Zr", 0.9024, 0.6255, 0.3919], ["Zr", 0.2133, 0.2907, 0.9186], ["Tb", 0.2375, 0.8243, 0.0268], ["Tb", 0.8764, 0.3099, 0.7698], ["O", 0.2707, 0.8527, 0.4811], ["O", 0.1537, 0.9603, 0.321], ["O", 0.0059, 0.3273, 0.6018], ["Zr", 0.6404, 0.2158, 0.6288], ["O", 0.2023, 0.63, 0.4478], ["Tb", 0.7392, 0.0924, 0.9768], ["Zr", 0.8941, 0.3127, 0.0919], ["O", 0.9234, 0.1317, 0.0745], ["O", 0.9422, 0.4859, 0.0574], ["O", 0.5275, 0.2924, 0.7443], ["O", 0.521, 0.5894, 0.5467], ["O", 0.4255, 0.7028, 0.3566], ["O", 0.7177, 0.9681, 0.1559], ["O", 0.84, 0.4925, 0.806], ["Zr", 0.7501, 0.8045, 0.8712], ["Tb", 0.7426, 0.5678, 0.1283], ["O", 0.7812, 0.7003, 0.2752], ["O", 0.2557, 0.7864, 0.8268], ["O", 0.1092, 0.6681, 0.9842], ["Tb", 0.3587, 0.3352, 0.3499], ["O", 0.3705, 0.6582, 0.0174], ["O", 0.8592, 0.939, 0.9417], ["O", 0.0743, 0.9345, 0.082], ["O", 0.309, 0.0848, 0.5523], ["Tb", 0.1735, 0.2109, 0.6213], ["Zr", 0.4024, 0.6045, 0.2012], ["O", 0.6556, 0.6587, 0.7906], ["O", 0.2549, 0.3353, 0.7507], ["O", 0.286, 0.5891, 0.6575], ["O", 0.747, 0.1575, 0.7655], ["O", 0.4232, 0.5238, 0.8266], ["Zr", 0.3702, 0.6944, 0.5339], ["O", 0.8257, 0.9661, 0.4979], ["Tb", 0.411, 0.4204, 0.6469], ["O", 0.7535, 0.3535, 0.614], ["Zr", 0.2455, 0.5982, 0.8488], ["O", 0.5732, 0.6833, 0.1782], ["O", 0.9981, 0.468, 0.3904], ["O", 0.059, 0.9394, 0.6206], ["O", 0.8297, 0.701, 0.0142], ["O", 0.5229, 0.2585, 0.2533], ["Zr", 0.6208, 0.8845, 0.574], ["Tb", 0.9012, 0.808, 0.6223], ["Zr", 0.6165, 0.6656, 0.3798], ["Tb", 0.1106, 0.5069, 0.5793], ["O", 0.0077, 0.2702, 0.2433], ["Tb", 0.8921, 0.8605, 0.1378], ["O", 0.3743, 0.2849, 0.9963], ["O", 0.2662, 0.1629, 0.2871], ["O", 0.7339, 0.8917, 0.7147], ["O", 0.5263, 0.4965, 0.3014], ["O", 0.992, 0.7938, 0.4363], ["Tb", 0.5454, 0.8771, 0.1549], ["O", 0.4535, 0.8351, 0.6254], ["Zr", 0.9424, 0.2995, 0.4225], ["O", 0.0167, 0.6775, 0.2474]]}, "structure_after_r2scan": {"lattice_angstrom": [[11.021, -0.207, 0.096], [-0.207, 11.433, 0.15], [0.096, 0.15, 11.096]], "sites_fractional": [["O", 0.189, 0.4523, 0.9783], ["Zr", 0.9887, 0.9916, 0.4542], ["O", 0.0314, 0.1612, 0.4683], ["O", 0.7309, 0.5237, 0.3761], ["Zr", 0.3219, 0.0232, 0.3901], ["Zr", 0.0775, 0.1072, 0.2016], ["O", 0.0544, 0.2338, 0.8371], ["Zr", 0.1514, 0.7775, 0.3462], ["O", 0.7494, 0.2246, 0.4121], ["O", 0.9234, 0.605, 0.5749], ["Tb", 0.4045, 0.1334, 0.1168], ["O", 0.6009, 0.0603, 0.543], ["O", 0.2697, 0.4691, 0.231], ["O", 0.2584, 0.3705, 0.5243], ["O", 0.2036, 0.0537, 0.7954], ["Tb", 0.0472, 0.0498, 0.9195], ["Tb", 0.7245, 0.5407, 0.6484], ["Tb", 0.5729, 0.3297, 0.9282], ["O", 0.5961, 0.8062, 0.9689], ["Tb", 0.255, 0.921, 0.679], ["O", 0.9187, 0.7385, 0.8029], ["O", 0.607, 0.5014, 0.0168], ["Zr", 0.6212, 0.3556, 0.3403], ["Tb", 0.1097, 0.5439, 0.1496], ["O", 0.5245, 0.317, 0.5004], ["O", 0.4747, 0.0191, 0.2908], ["O", 0.0858, 0.5434, 0.7777], ["O", 0.3788, 0.9414, 0.0799], ["O", 0.7487, 0.3651, 0.1986], ["Zr", 0.5323, 0.6319, 0.9296], ["Zr", 0.9534, 0.5946, 0.8965], ["O", 0.2415, 0.7155, 0.2008], ["Tb", 0.7036, 0.0386, 0.3428], ["O", 0.1796, 0.1531, 0.0476], ["O", 0.6116, 0.8562, 0.389], ["O", 0.9191, 0.015, 0.2796], ["O", 0.7293, 0.7164, 0.5304], ["O", 0.7804, 0.2853, 0.9578], ["O", 0.5669, 0.1449, 0.9993], ["Zr", 0.8965, 0.6302, 0.3924], ["Zr", 0.2257, 0.2958, 0.9272], ["Tb", 0.2364, 0.8229, 0.024], ["Tb", 0.8854, 0.3118, 0.7675], ["O", 0.2792, 0.8573, 0.4701], ["O", 0.145, 0.9684, 0.328], ["O", 0.0177, 0.3345, 0.6045], ["Zr", 0.656, 0.2257, 0.6051], ["O", 0.196, 0.645, 0.4512], ["Tb", 0.7428, 0.0912, 0.9627], ["Zr", 0.8859, 0.31, 0.1048], ["O", 0.9313, 0.1399, 0.0638], ["O", 0.9335, 0.4797, 0.0628], ["O", 0.5889, 0.3538, 0.7275], ["O", 0.5191, 0.592, 0.5436], ["O", 0.4263, 0.7045, 0.3556], ["O", 0.7119, 0.9711, 0.1512], ["O", 0.8366, 0.4885, 0.8071], ["Zr", 0.7566, 0.8006, 0.8777], ["Tb", 0.7441, 0.5654, 0.1448], ["O", 0.7817, 0.7205, 0.2747], ["O", 0.2591, 0.7774, 0.8255], ["O", 0.108, 0.6609, 0.9852], ["Tb", 0.3396, 0.335, 0.3492], ["O", 0.3688, 0.6556, 0.0232], ["O", 0.8621, 0.9359, 0.9451], ["O", 0.0773, 0.9346, 0.0883], ["O", 0.3013, 0.089, 0.5492], ["Tb", 0.171, 0.209, 0.6436], ["Zr", 0.3937, 0.6027, 0.2092], ["O", 0.6613, 0.6555, 0.7978], ["O", 0.2918, 0.312, 0.7597], ["O", 0.288, 0.5868, 0.6585], ["O", 0.7483, 0.1634, 0.7503], ["O", 0.423, 0.5278, 0.8324], ["Zr", 0.3687, 0.6987, 0.5335], ["O", 0.8156, 0.9602, 0.4989], ["Tb", 0.4176, 0.427, 0.6461], ["O", 0.7916, 0.3559, 0.5834], ["Zr", 0.2466, 0.5978, 0.8524], ["O", 0.5728, 0.6728, 0.1821], ["O", 0.9865, 0.4696, 0.3869], ["O", 0.059, 0.9336, 0.6161], ["O", 0.8316, 0.6954, 0.0193], ["O", 0.5064, 0.2564, 0.2543], ["Zr", 0.6269, 0.8902, 0.5746], ["Tb", 0.9003, 0.7985, 0.6212], ["Zr", 0.6148, 0.6723, 0.3821], ["Tb", 0.1102, 0.5105, 0.5788], ["O", 0.9984, 0.2666, 0.2487], ["Tb", 0.8862, 0.8602, 0.1455], ["O", 0.3876, 0.2944, 0.0013], ["O", 0.2581, 0.1624, 0.2811], ["O", 0.7373, 0.8831, 0.7173], ["O", 0.4976, 0.4849, 0.3103], ["O", 0.9854, 0.7979, 0.4315], ["Tb", 0.5402, 0.8703, 0.1601], ["O", 0.4558, 0.8309, 0.6248], ["Zr", 0.9284, 0.3074, 0.4439], ["O", 0.0118, 0.6805, 0.2479]]}, "run_times": ["r²SCAN and HSE06 on the channel's crystal in our DFT code (4 atoms): 11 s on 16 vCPUs (Intel Xeon).", "melt, quench and vibrations of the glass with PET-MAD, 6 runs (99 atoms): 1,735 to 2,112 s each on 4 vCPUs (AMD EPYC).", "r²SCAN relaxation of the glass in our DFT code, 6 runs (99 atoms): 148 to 785 s each on 16 vCPUs (AMD EPYC).", "levels of the glass in our DFT code, once with HSE06 and twice with dielectric-dependent PBE0, 6 runs (99 atoms): 229 to 512 s each on 16 vCPUs (AMD EPYC, Intel Xeon).", "melt and quench of the insulator on the channel with PET-MAD, 10 runs (276 atoms): 884 to 5,832 s each on 16 vCPUs (AMD EPYC, Intel Xeon).", "r²SCAN relaxation of the stack in our DFT code, 10 runs (366 atoms): 311 to 855 s each on 16 vCPUs (AMD EPYC, Intel Xeon)."]}